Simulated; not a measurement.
{"formula": "Ba2Pb2YCu3O8", "space_group": "P222_1", "property": "magnetic ground state among collinear orders", "method": {"name": "r²SCAN", "program": "dft", "known_error": "On insulators without a U in our tests, it told rightly whether a magnet has a net moment or is an antiferromagnet in 124 of 135, missed measured ordered moments by 0.4 μB on average, and gave an order to 9 of 22 that really have none. Its competing phases and elements may have used any of our builds. Put on one zero, their energies agreed within 0.13 meV per atom in nine of ten, but about one magnetic run in fifty ended in another state."}, "notes": ["The moments are spins alone, and a site's is that within a sphere whose radius is about 0.4 of its atom's shortest bond.", "A label such as Cu2 counts that element's sites, in the structure's order.", "The values with spin–orbit coupling rest on a further run, with no atom moved and the spins started along c. All the others leave it out.", "r²SCAN binds monovalent Cu in oxides too weakly against divalent Cu and the metal, by about 0.1 eV for each Cu atom in our test against measurement. So it makes Cu₂O unstable against CuO and Cu, though the real one is stable."], "caution": "Some of these results are doubtful; see the notes after them.", "structure": {"cell": {"a": 5.436, "b": 16.364, "c": 5.49}, "sites": [["Ba", "4e", 0.2505, 0.2226, 0.0009], ["Pb", "4e", 0.2396, 0.3895, 0.4878], ["Y", "2a", 0.25, 0, 0], ["Cu", "2b", 0.2335, 0.5, 0], ["Cu", "4e", 0.2499, 0.0977, 0.5002], ["O", "2c", 0, 0.0876, 0.25], ["O", "2c", 0, 0.9128, 0.25], ["O", "2d", 0.5, 0.0876, 0.25], ["O", "2d", 0.5, 0.9129, 0.25], ["O", "4e", 0.2214, 0.3901, 0.067], ["O", "4e", 0.2486, 0.2561, 0.5027]], "relaxed_in": "r²SCAN", "starting_structure": "a calculated one from the Materials Project"}, "values": {"magnetic_order": "antiferromagnetic", "kind_of_order_is_decided_in_this_method": true, "net_moment_μB_per_formula_unit": 0.0, "site_moments_μB": {"Cu2": [0.5, -0.5]}, "with_spin_orbit": {"sizes_of_spin_moments_μB": {"Cu": {"from": 0.0, "to": 0.49}}}, "without_it_on_the_same_k_points": {"sizes_of_spin_moments_μB": {"Cu": {"from": 0.0, "to": 0.5}}}, "list_of_orders": [{"order": "the ground state's order (spins opposed in all of the Cu2–Cu2 pairs at 3.19 Å, all at 3.86 Å and all at 13.20 Å)", "energy_meV_per_magnetic_atom": -59}, {"order": "spins opposed in all of the Cu2–Cu2 pairs at 3.19 Å, all at 3.86 Å and none at 13.20 Å", "energy_meV_per_magnetic_atom": -59}, {"order": "spins opposed in none of the Cu2–Cu2 pairs at 3.19 Å, all at 3.86 Å and none at 13.20 Å", "energy_meV_per_magnetic_atom": -51}, {"order": "spins opposed in none of the Cu2–Cu2 pairs at 3.19 Å, half at 3.86 Å and none at 13.20 Å (0.3 μB on Cu)", "energy_meV_per_magnetic_atom": -7.9}, {"order": "parallel spins (0.1 μB on Cu)", "energy_meV_per_magnetic_atom": 0}]}, "ground_state": {"method": "r²SCAN", "program": "dft", "energy_above_hull_meV_per_atom": 1}, "notes_on_the_results": {"notes": ["By their coarse meshes of k-points, the list's energies can be several meV off.", "Spins are opposed in all of the Cu2–Cu2 pairs at 3.20 Å and in all at 3.86 Å. The spins form alternating (120) layers, 2.3 Å apart. The pairs that O bridges at over 140° are Cu–O–Cu at 3.86 Å (170°), all opposed.", "This is the lowest state found from ten collinear starts. The list's distances and energies, per magnetic atom, are from rougher runs with fewer k-points, on the structure relaxed from parallel spins. With the two compared states relaxed and with the full k-points, this state lies 65 meV per magnetic atom below parallel spins. In the list, the states at −7.9 and 0 are metals. The atoms that count as magnetic here are 2/3 of the Cu.", "The ground state's band edges weren't searched for again with spin–orbit coupling, so its gap with that may be too wide.", "Without a U, the gap in r²SCAN of a compound with moments on an open d shell can be several times too narrow."]}}